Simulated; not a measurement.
{"formula": "Pd4AgP", "space_group": "C2/c", "property": "plasma frequency and Fermi velocity", "method": {"name": "r²SCAN", "program": "The DFT code and BoltzTraP2 26.3.1", "known_error": "In our tests on 28 metals, its plasma frequencies missed the measured ones by 13% in the median and were mostly too high, most of all in the magnets Fe and FeSn, at 1.7 and 2.6 times the measured."}, "notes": ["BoltzTraP2 interpolated the bands from 2249 irreducible k-points. The sums over the Fermi surface are at 300 K, without spin–orbit coupling. The plasma frequency is Drude's, unscreened. All electrons are taken to have one mean free path λ, which isn't calculated. Correlations that make electrons heavier are left out."], "structure": {"cell": {"a": 13.263, "b": 5.203, "c": 5.682, "beta": 103.39}, "sites": [["Pd", "8f", 0.0893, 0.0857, 0.9378], ["Pd", "8f", 0.1825, 0.3859, 0.617], ["Ag", "4e", 0, 0.4085, 0.25], ["P", "4c", 0.25, 0.25, 0]], "relaxed_in": "r²SCAN", "starting_structure": "a calculated one from the Alexandria database"}, "values": {"plasma_frequency_eV": 4.04, "rms_fermi_velocity_1e5_m_per_s": 5.4, "resistivity_times_mean_free_path_1e-16_ohm_m2": 17.1, "lowest_plasma_frequency_eV": 3.48, "highest_plasma_frequency_eV": 4.56, "resistivity_times_mean_free_path_along_best_axis_1e-16_ohm_m2": 13.5, "resistivity_times_mean_free_path_along_worst_axis_1e-16_ohm_m2": 22.9}, "ground_state": {"method": "r²SCAN", "program": "dft", "energy_above_hull_meV_per_atom": 83, "magnetic_order": "none"}, "notes_on_the_results": {"notes": ["The plasma frequency is 4.56 eV at 3° from the normal to the bc plane, 4.00 along b and 3.48 at 3° from c, with a root mean square of 4.04. On their own k-mesh, these sums have 0.34 states per eV and atom at the Fermi level.", "The resistivity times λ is 13.5 × 10⁻¹⁶ Ω m² at 6° from a, 17.3 along b and 22.9 at 6° from the normal to the ab plane, with a harmonic mean of 17.1."]}, "run_times": {"this_property": ["r²SCAN single point with band energies, 9 runs (12 atoms, 240 k-points): from 16 s (bands at 112 k-points) to 59 s (bands at 320 k-points) on 16 vCPUs (Intel Xeon), summing to 5.4 min.", "BoltzTraP2, band interpolation and Boltzmann transport, 4 runs (12 atoms, 5 bands): from 3 s (112 irreducible k-points) to 25 s (2,249 irreducible k-points) on 4 vCPUs (AMD EPYC), summing to 40 s.", "Together these used 89 vCPU-minutes."]}}